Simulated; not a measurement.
{"formula": "Sr4Pt2Zn3", "space_group": "C2/m", "property": "plasma frequency and Fermi velocity", "method": {"name": "r²SCAN", "program": "The DFT code and BoltzTraP2 26.3.1", "known_error": "In our tests on 28 metals, its plasma frequencies missed the measured ones by 13% in the median and were mostly too high, most of all in the magnets Fe and FeSn, at 1.7 and 2.6 times the measured."}, "notes": ["BoltzTraP2 interpolated the bands from 1897 irreducible k-points. The sums over the Fermi surface are at 300 K, without spin–orbit coupling. The plasma frequency is Drude's, unscreened. All electrons are taken to have one mean free path λ, which isn't calculated. Correlations that make electrons heavier are left out."], "structure": {"cell": {"a": 16.507, "b": 4.169, "c": 7.537, "beta": 108.95}, "sites": [["Sr", "4i", 0.2332, 0, 0.1917], ["Sr", "4i", 0.4275, 0, 0.6335], ["Pt", "4i", 0.4046, 0, 0.0434], ["Zn", "2a", 0, 0, 0], ["Zn", "4i", 0.0966, 0, 0.7578]], "relaxed_in": "r²SCAN", "starting_structure": "a calculated one from the Alexandria database"}, "values": {"plasma_frequency_eV": 3.04, "rms_fermi_velocity_1e5_m_per_s": 4.22, "resistivity_times_mean_free_path_1e-16_ohm_m2": 24.6, "lowest_plasma_frequency_eV": 2.32, "highest_plasma_frequency_eV": 3.38, "resistivity_times_mean_free_path_along_best_axis_1e-16_ohm_m2": 20.8, "resistivity_times_mean_free_path_along_worst_axis_1e-16_ohm_m2": 37.3}, "ground_state": {"method": "r²SCAN", "program": "dft", "energy_above_hull_meV_per_atom": 60, "magnetic_order": "none"}, "notes_on_the_results": {"notes": ["The plasma frequency is 3.38 eV along b, 3.30 at 11° from [10−1] and 2.32 at 31° from [101], with a root mean square of 3.04. On their own k-mesh, these sums have 0.54 states per eV and atom at the Fermi level.", "The resistivity times λ is 20.8 × 10⁻¹⁶ Ω m² along b, 21.3 at 11° from [10−1] and 37.3 at 31° from the normal to the ab plane, with a harmonic mean of 24.6."]}, "run_times": {"this_property": ["r²SCAN single point with band energies, 7 runs (9 atoms, 200 k-points): from 11 s (bands at 262 k-points) to 57 s (bands at 1,897 k-points) on 16 vCPUs (AMD EPYC), summing to 2.5 min.", "BoltzTraP2, band interpolation and Boltzmann transport, 4 runs (9 atoms, 4 bands): from 3 s (262 irreducible k-points) to 18 s (1,897 irreducible k-points) on 4 vCPUs (AMD EPYC), summing to 31 s.", "Together these used 43 vCPU-minutes."]}}